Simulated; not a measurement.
{"formula": "CaBiO(CO3)F", "space_group": "Pcca", "property": "point defect", "of": {"defect": "Sn on Bi's site"}, "method": {"name": "r²SCAN supercell at one k-point, searched from several starting structures in PBEsol, corrected for its size, and set against HSE06's band edges", "program": "VASP 6.6.1, with our DFT code for the band edges and the permittivity, and pydefect 0.10.1 for the correction"}, "notes": ["The band edges are HSE06's, by our DFT code, 4.0 eV apart. Aligned by the mean electrostatic potential, HSE06's valence-band top lies 0.87 eV below r²SCAN's, and its conduction-band bottom 0.23 eV above r²SCAN's, whose gap is 2.94 eV with the supercell's settings. These values leave out spin–orbit coupling, which narrows the ground state's gap by 0.42 eV. Unless it is said below, a deep level stays put while those edges move, so its depth changes by that edge's shift.", "Only the nearest neighbours are listed, so longer bonds may be left out.", "The remaining notes are on the crystal's structure and ground state.", "With spin–orbit coupling a gap in r²SCAN is usually too narrow, so it needn't be nearer the real one than the gap without."], "caution": "Some of these results are doubtful; see the notes after them.", "structure": {"cell": {"a": 5.354, "b": 13.591, "c": 5.359}, "sites": [["Ca", "4c", 0, 0.4006, 0.25], ["Bi", "4c", 0, 0.0945, 0.25], ["C", "4c", 0, 0.7439, 0.25], ["O", "4c", 0, 0.8406, 0.25], ["O", "4d", 0.25, 0, 0.0027], ["O", "8f", 0.1482, 0.3007, 0.8973], ["F", "4e", 0.25, 0.5, 0.0125]], "relaxed_in": "r²SCAN", "starting_structure": "a measured one from the Crystallography Open Database"}, "values": {"stable_charges": null, "transition_levels": null, "formation_energy_with_fermi_level_at_valence_band_top_eV": null, "formation_energy_with_fermi_level_in_mid_gap_eV": null}, "ground_state": {"method": "r²SCAN", "program": "our DFT code", "energy_above_hull_meV_per_atom": 0, "magnetic_order": "none"}, "notes_on_the_results": {"notes": ["By its imaginary polar vibration the perfect crystal would distort at 0 K, and these numbers are for the undistorted form.", "Charges from +1 to −1 were calculated, in a supercell of 128 atoms whose images lie 10.7 Å apart. There, at one mean-value k-point, away from Γ, VASP relaxed eight defect structures with PBEsol, and then, with r²SCAN, the best at each charge that the defect held. A relaxation stops, often at its first step in the second functional, once it is predicted to gain under 4 meV more in the first or 8 meV in the second, and that gain is counted. One that runs out of steps may have up to 50 meV left. The size correction (after Kumagai and Oba) uses a static permittivity taken as 11 to over 200 by axis. In our DFT code's perturbation theory with r²SCAN a polar vibration is imaginary, at 50i cm⁻¹, so the crystal has no static permittivity of its own, and that vibration is taken as real and very soft.", "The defect's levels aren't settled, since the perfect crystal itself gains by the distortion that the defect sets off.", "What follows is what came out all the same, and none of it is settled. Started from the distortion around one of the defect's states, the perfect supercell falls by 0.15 eV in PBEsol, and each state's energy may hold a gain of that kind. As the Fermi level rises through the gap, the defect's charge goes from +1 to −1. (+1/−1) lies 2.19 eV above the valence-band top and 1.85 eV below the conduction-band bottom. It takes more than one electron at once (negative U), and there the charge 0 lies 0.34 eV higher.", "At a charge of −1, it has 4 O at 2.28 to 2.30 Å, where Bi had 4 O at 2.29 Å. At a charge of +1, it has 8 O at 2.18 to 2.35 Å, where Bi had 4 O at 2.29 Å, and 4 O atoms have moved 0.6 to 0.7 Å towards the defect's site.", "Formation energy, not settled: 0.98 eV with the Fermi level in mid-gap (−1.03 eV at the valence-band top and −0.69 eV at the conduction-band bottom), under the conditions of growth that favour the defect most, with chemical potentials, counted from the elements at 0 K, of −1.45 eV for Sn and −0.66 eV for Bi, in equilibrium with elemental C, solid CaF₂ from the Materials Project, solid CaCO₃ from the Materials Project, solid SnO₂ from the Materials Project and solid Bi₂(CO₃)₃ (structure by analogy). Where the energy is below zero, the defect would form until it had moved the Fermi level.", "At a charge of 0 the defect can capture an electron from the conduction-band bottom, which frees 2.19 eV. Its luminescence isn't settled, since its levels aren't, so these numbers are only for information. The atoms then move, by 10.1 amu^½ Å in mass-weighted distance, and give 1.65 eV to phonons, so the emission peaks at 0.54 eV. Of that relaxation, 0.48 eV is the correction for the cell's size, mostly for the ions' polarisation beyond it. The motion and its forces are only those within the cell. By the forces that set off that motion, the phonons' mean energy is 52 meV, and so the Huang–Rhys factor is 31. That makes the band 0.69 eV wide at half its height in the cold, and 0.79 eV at 300 K. The two states' parabolas cross 0.04 eV up, which is the classical barrier to capture without light. Any error in HSE06's gap passes into these energies. This capture is at the level (0/−1), 1.85 eV above the valence-band top and 2.19 eV below the conduction-band bottom. That isn't among the levels above, since the state at a charge of 0 misses being stable by 0.34 eV where it comes nearest. In that state, with one unpaired electron and 49% of the atoms' spin on one Sn, it has 6 O at 2.10 to 2.50 Å, where Bi had 4 O at 2.29 Å, and lies 0.3 Å off the site.", "The remaining notes are on the crystal's structure and ground state.", "Without spin–orbit coupling, a wide gap in r²SCAN of an oxide of Bi is typically within about 10% of the measured edge of absorption."], "on_the_method": {"known_error": "Twenty donors' levels were 0.15 eV from measured ones on average, but the seven deeper than 0.1 eV were 0.4 off and the worst 1.4; formation energies were 0.5 eV off for Schottky and Frenkel pairs, nearly all in halides, and a like calculation of neutral oxygen vacancies was 0.8 eV off."}}, "run_times": {"this_property": ["Our DFT code, r²SCAN single point (32 atoms, 36 k-points): 18 s on 4 vCPUs (AMD EPYC).", "Our DFT code, r²SCAN single point (32 atoms, 100 k-points): 11 s on 16 vCPUs (AMD EPYC).", "Our DFT code, HSE06 single point with band energies (32 atoms, 36 k-points, bands at 1 k-point): 4.5 min on 16 vCPUs (AMD EPYC).", "Our DFT code, r²SCAN single point with band energies (32 atoms, 64 k-points, bands at 4 k-points): 11 s on 16 vCPUs (AMD EPYC).", "Our DFT code, r²SCAN DFPT Γ-point phonons, permittivity and Born charges with their ground state (32 atoms, 36 k-points, further k-points of its own for the field's response): 2.8 min on 16 vCPUs (AMD EPYC).", "pydefect, finite-size charge corrections, 11 runs: 2 to 7 s each on 4 vCPUs (AMD EPYC), summing to 55 s.", "Its runs, timed or not, include those on the perfect crystal, and any on an element, but not those behind its hull of competing phases."]}}